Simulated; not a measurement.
{"formula": "Nb4CoRh5", "space_group": "P-1", "property": "magnetic ground state among collinear orders", "method": {"name": "r²SCAN", "program": "dft", "known_error": "On metals of V to Ni other than oxides and halides in our tests, it told rightly whether a magnet has a net moment or is an antiferromagnet in 82 of 96, made strong magnets' net moments 14% too large on average, and gave moments to 13 of 22 that have no magnetic order. Its competing phases and elements may have used any of our builds. Put on one zero, their energies agreed within 0.13 meV per atom in nine of ten, but about one magnetic run in fifty ended in another state."}, "notes": ["The moments are spins alone, and a site's is that within a sphere whose radius is about 0.4 of its atom's shortest bond.", "A label such as Rh1 counts that element's sites, in the structure's order.", "r²SCAN puts the magnetic metals Cr, Fe and Co too low in energy beside many of their compounds, so one that has been made can seem unstable, most of all where that element is among its competing phases.", "Plain r²SCAN's moments in the antiferromagnetic metals that we tested were about right where the measured ones are large, but 1 to 2 μB too high where those are about 2 μB or less. Plain r²SCAN also gives moments, small or large, to many metals that have no magnetic order."], "caution": "Some of these results are doubtful; see the notes after them.", "values": {"magnetic_order": "antiferromagnetic", "kind_of_order_is_decided_in_this_method": true, "net_moment_μB_per_formula_unit": 0.0, "site_moments_μB": {"Co": [1.35, -1.35], "Rh1": [0.04, -0.04]}, "list_of_orders": [{"order": "the ground state's order (spins opposed in all of the Co–Co pairs at 4.74 Å, none at 5.48 Å, all at 6.27 Å and none at 6.29 Å)", "energy_meV_per_magnetic_atom": -18.2}, {"order": "spins opposed in all of the Co–Co pairs at 4.74 Å, all at 5.48 Å, none at 6.27 Å and none at 6.29 Å", "energy_meV_per_magnetic_atom": -12.3}, {"order": "spins opposed in all of the Co–Co pairs at 4.74 Å, all at 5.48 Å, none at 6.27 Å and all at 6.29 Å", "energy_meV_per_magnetic_atom": -10.9}, {"order": "spins opposed in none of the Co–Co pairs at 4.74 Å, all at 5.48 Å, all at 6.27 Å and none at 6.29 Å", "energy_meV_per_magnetic_atom": -7.8}, {"order": "parallel spins", "energy_meV_per_magnetic_atom": 0}]}, "structure": {"cell": {"a": 4.737, "b": 5.485, "c": 6.297, "alpha": 76.57, "beta": 74.43, "gamma": 75.27}, "sites": [["Nb", "2i", 0.1847, 0.3069, 0.6254], ["Nb", "2i", 0.3712, 0.1156, 0.1912], ["Co", "1a", 0, 0, 0], ["Rh", "1c", 0, 0.5, 0], ["Rh", "2i", 0.2138, 0.8085, 0.6005], ["Rh", "2i", 0.3956, 0.602, 0.2044]], "relaxed_in": "r²SCAN", "starting_structure": "a calculated one from the Alexandria database"}, "ground_state": {"method": "r²SCAN", "program": "dft", "energy_above_hull_meV_per_atom": 52}, "notes_on_the_results": {"notes": ["By their coarse meshes of k-points, the list's energies can be several meV off.", "Spins are opposed in all of the Co–Co pairs at 4.74 Å and in none at 5.48 Å. The spins form alternating (100) layers, 4.5 Å apart.", "This is the lowest state found from nine collinear starts. The list's distances and energies, per Co, are from rougher runs with fewer k-points, on the structure relaxed from parallel spins. With the two compared states relaxed and with the full k-points, this state lies 17.6 meV per Co below parallel spins. The list leaves out further states, from −5.7 up."]}}